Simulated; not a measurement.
{"series": "Loss of a proton from Ge(IV) with n × acetate, at a net charge of 0", "what_changes": "the number of ligands, n", "about": "These values are gathered from the members' own records, and the series may have further members that aren't given here. A pair of members is compared in the methods that have both. The methods disagree on it if two put it in opposite orders, each by more than any stated margin, and it's otherwise too close to tell if one is within that margin. Signs are counted likewise. A percentage is null where the mean size is within the margin. Agreement between methods doesn't show that they're right.", "quantities": [{"quantity": "pKa, with 12 outer waters", "methods_and_checks": ["Single points in def2-TZVPD and SMD water, with any CCSD(T) in a local approximation (DLPNO) and near its basis limit, on B3LYP-D4's structures and vibrations of the lowest forms that a learned potential proposed, at 25 °C. Any CCSD(T) has ωB97M-V's outer waters. All methods share their arrangements, which scatter by about 6 kJ/mol a solute, so small differences between members may be chance. Against 183 pKa values of complexes and oxoacids that were measured, or follow from measured constants, ωB97M-V's values with 12 outer waters were 1.6 powers of ten off on average (26% of their mean size), with a mean error of −0.3. The other methods' average misses were: PBE0-D3(BJ) 2.2, r²SCAN-D4 2.6, CCSD(T) 2.1 (on 81). Between like-charged cases that differ only in the ion or the ligand, the 1548 changes were off by 55% of their measured mean size, and 90% of the 1221 of a power of ten or more had the right sign. Within one oxidation state, the 563 changes were off by 80% of their measured mean size, and 85% of the 362 of a power of ten or more had the right sign. The check of ωB97M-V, whose marks were 2 powers of ten, 50% and 85%, was missed. "], "members": [{"member": "n = 1", "note": "[Ge(C₂H₃O₂)(OH)₃(H₂O)] ⇌ [Ge(C₂H₃O₂)(OH)₄]⁻ + H⁺.", "ωB97M-V": 2.9, "PBE0-D3(BJ)": 3.4, "r²SCAN-D4": 2.8, "CCSD(T)": 3.3}, {"member": "n = 2", "note": "[Ge(C₂H₃O₂)(C₂H₄O₂)(OH)₃] ⇌ [Ge(C₂H₃O₂)₂(OH)₃]⁻ + H⁺.", "ωB97M-V": 0.6, "PBE0-D3(BJ)": 0.5, "r²SCAN-D4": -0.3, "CCSD(T)": 0.6}], "agreement": {"margin": 0.5, "all methods": {"on_each_member's_sign": {"agree": 1, "disagree": 0, "too_close_to_tell": 1}, "on_each_pair's_order": {"agree": 1, "disagree": 0}}, "PBE0-D3(BJ) against ωB97M-V": {"on_each_member's_sign": {"agree": 1, "disagree": 0, "too_close_to_tell": 1}, "on_each_pair's_order": {"agree": 1, "disagree": 0}, "mean_difference": 0.2, "mean_absolute_difference_as_percent_of_the_mean_size": 17.1, "mean_absolute_difference_in_changes_between_members_as_percent_of_their_mean_size": 26.1}, "r²SCAN-D4 against ωB97M-V": {"on_each_member's_sign": {"agree": 1, "disagree": 0, "too_close_to_tell": 1}, "on_each_pair's_order": {"agree": 1, "disagree": 0}, "mean_difference": -0.5, "mean_absolute_difference_as_percent_of_the_mean_size": 28.6, "mean_absolute_difference_in_changes_between_members_as_percent_of_their_mean_size": 34.8}, "CCSD(T) against ωB97M-V": {"on_each_member's_sign": {"agree": 2, "disagree": 0}, "on_each_pair's_order": {"agree": 1, "disagree": 0}, "mean_difference": 0.2, "mean_absolute_difference_as_percent_of_the_mean_size": 11.4, "mean_absolute_difference_in_changes_between_members_as_percent_of_their_mean_size": 17.4}}}, {"quantity": "pKa, with no outer waters", "methods_and_checks": ["Single points in def2-TZVPD and SMD water, with any CCSD(T) in a local approximation (DLPNO) and near its basis limit, on B3LYP-D4's structures and vibrations of the lowest forms that a learned potential proposed, at 25 °C. Each species' form was chosen by ωB97M-V, allowing for outer waters, and so needn't be its lowest without them, or in another method. Against 184 pKa values of complexes and oxoacids that were measured, or follow from measured constants, ωB97M-V's values with no outer waters were 3.7 powers of ten off on average (61% of their mean size), with a mean error of −1.6. The other methods' average misses were: PBE0-D3(BJ) 3.7, r²SCAN-D4 3.6, LC-ωPBE-D3(BJ) 3.8, CCSD(T) 4.3 (on 98). Between like-charged cases that differ only in the ion or the ligand, the 1583 changes were off by 91% of their measured mean size, and 87% of the 1256 of a power of ten or more had the right sign. Within one oxidation state, the 564 changes were off by 118% of their measured mean size, and 85% of the 363 of a power of ten or more had the right sign. The check of ωB97M-V, whose marks were 2 powers of ten, 50% and 85%, was missed. "], "members": [{"member": "n = 1", "note": "[Ge(C₂H₃O₂)(OH)₃(H₂O)] ⇌ [Ge(C₂H₃O₂)(OH)₄]⁻ + H⁺.", "ωB97M-V": -0.1, "PBE0-D3(BJ)": 2.2, "r²SCAN-D4": 1.1, "LC-ωPBE-D3(BJ)": 2.3, "CCSD(T)": 1.9}, {"member": "n = 2", "note": "[Ge(C₂H₃O₂)(C₂H₄O₂)(OH)₃] ⇌ [Ge(C₂H₃O₂)₂(OH)₃]⁻ + H⁺.", "ωB97M-V": 0.1, "PBE0-D3(BJ)": 3.3, "r²SCAN-D4": 1.9, "LC-ωPBE-D3(BJ)": 2.9, "CCSD(T)": 1.6}], "agreement": {"margin": 0.5, "all methods": {"on_each_member's_sign": {"agree": 0, "disagree": 0, "too_close_to_tell": 2}, "on_each_pair's_order": {"agree": 0, "disagree": 0, "too_close_to_tell": 1}}, "PBE0-D3(BJ) against ωB97M-V": {"on_each_member's_sign": {"agree": 0, "disagree": 0, "too_close_to_tell": 2}, "on_each_pair's_order": {"agree": 0, "disagree": 0, "too_close_to_tell": 1}, "mean_difference": 2.75, "mean_absolute_difference_as_percent_of_the_mean_size": null, "mean_absolute_difference_in_changes_between_members_as_percent_of_their_mean_size": null}, "r²SCAN-D4 against ωB97M-V": {"on_each_member's_sign": {"agree": 0, "disagree": 0, "too_close_to_tell": 2}, "on_each_pair's_order": {"agree": 0, "disagree": 0, "too_close_to_tell": 1}, "mean_difference": 1.5, "mean_absolute_difference_as_percent_of_the_mean_size": null, "mean_absolute_difference_in_changes_between_members_as_percent_of_their_mean_size": null}, "LC-ωPBE-D3(BJ) against ωB97M-V": {"on_each_member's_sign": {"agree": 0, "disagree": 0, "too_close_to_tell": 2}, "on_each_pair's_order": {"agree": 0, "disagree": 0, "too_close_to_tell": 1}, "mean_difference": 2.6, "mean_absolute_difference_as_percent_of_the_mean_size": null, "mean_absolute_difference_in_changes_between_members_as_percent_of_their_mean_size": null}, "CCSD(T) against ωB97M-V": {"on_each_member's_sign": {"agree": 0, "disagree": 0, "too_close_to_tell": 2}, "on_each_pair's_order": {"agree": 0, "disagree": 0, "too_close_to_tell": 1}, "mean_difference": 1.75, "mean_absolute_difference_as_percent_of_the_mean_size": null, "mean_absolute_difference_in_changes_between_members_as_percent_of_their_mean_size": null}}}]}